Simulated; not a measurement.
{"formula": "MnFe(PO4)2", "space_group": "Pmn2_1", "property": "surface energy and band edges", "of": {"face": "(1 1 0)", "termination": "O, with O at 0.10 Å, P at 0.77 Å, 2 O at 0.91 Å and Fe at 1.41 Å beneath it as cut"}, "method": {"name": "r²SCAN+U (U = 1.7 eV on Mn and 2.5 eV on Fe) on a slab", "program": "dft"}, "notes": ["The cut isn't flat, but goes round some atoms.", "The cut breaks 7.3 Fe–O (1.91 to 2.08 Å) and 3.6 Mn–O (1.98 Å) bonds per nm², for the two new faces together.", "In the slab, the orbitals that have a U started from the crystal's own filling. The free atoms were slightly shaken. The outer ions' other fillings weren't searched, and one may lie lower.", "The slab is bare and stoichiometric. A learned potential (PET-OMat) chose its cut and starting positions, from which r²SCAN+U relaxed it.", "The remaining notes are on the crystal's structure and ground state.", "In our tests on oxides, the gap in r²SCAN with a U missed measured ones by 0.5 eV on average, and was about as often too wide as too narrow.", "r²SCAN+U can choose the wrong magnetic order, or give one to a crystal that really has none."], "caution": "Some of these results are doubtful; see the notes after them.", "values": {"surface_energy_J_per_m2": null, "ionisation_energy_eV": null, "electron_affinity_eV": null}, "structure": {"cell": {"a": 5.898, "b": 9.765, "c": 4.81}, "sites": [["Mn", "2a", 0, 0.0354, 0], ["Fe", "2a", 0, 0.5249, 0.377], ["P", "2a", 0, 0.3446, 0.8255], ["P", "2a", 0, 0.8487, 0.5205], ["O", "2a", 0, 0.1914, 0.7655], ["O", "2a", 0, 0.3688, 0.136], ["O", "2a", 0, 0.6951, 0.5708], ["O", "2a", 0, 0.8735, 0.2061], ["O", "4b", 0.2021, 0.4189, 0.6777], ["O", "4b", 0.2035, 0.9185, 0.6665]], "relaxed_in": "r²SCAN+U (U = 1.7 eV on Mn and 2.5 eV on Fe)", "starting_structure": "a calculated one from the Alexandria database", "slab": {"atoms": 72, "thickness_A": 15.1, "surface_cell": {"a": 4.81, "b": 11.41, "gamma": 90.0}}}, "ground_state": {"method": "r²SCAN+U", "program": "dft", "energy_above_hull_meV_per_atom": 11, "magnetic_order": "antiferromagnetic"}, "notes_on_the_results": {"notes": ["The slab, or the cell that it's set against, may not have kept the crystal's state of spins and orbitals, since the slab has under a quarter of that cell's gap. So its figures are unreliable, and none is given as a value."], "on_the_method": {"known_error": "None applies, since it gives no value."}}, "run_times": {"this_property": ["The learned potential PET-OMat, first guess at the structure, which DFT may not use (24 atoms): 10 s on 4 vCPUs (AMD EPYC).", "The learned potential PET-OMat, screening and relaxations of candidate slabs, 4 runs: from 2.6 min (at most 96 atoms, 1 face) to 14 min (at most 96 atoms, 12 faces) on 16 vCPUs (AMD EPYC), summing to 25 min.", "r²SCAN+U relaxation in a fixed cell, 8 runs (spin-polarised): from 31 s (24 atoms, 45 k-points, 6 steps) to 7.9 min (96 atoms, 4 k-points, cell with vacuum, 10 steps) on 16 vCPUs (AMD EPYC), summing to 23 min.", "r²SCAN+U single point, 10 runs (spin-polarised): from 12 s (24 atoms, 45 k-points) to 12 min (96 atoms, 36 k-points, cell with vacuum) on 16 vCPUs (AMD EPYC), summing to 22 min.", "r²SCAN+U single point with band energies (72 atoms, 15 k-points, bands at 22 k-points, spin-polarised, cell with vacuum): 2.5 min on 16 vCPUs (AMD EPYC).", "r²SCAN+U single point with band energies (24 atoms, 32 k-points, bands at 1 k-point, spin-polarised): 35 s on 4 vCPUs (AMD EPYC).", "HSE06 single point with band energies (24 atoms, 32 k-points, bands at 1 k-point, spin-polarised): 80 s on 16 vCPUs (AMD EPYC).", "HSE06 single point (48 atoms, 6 k-points, spin-polarised, cell with vacuum): 43 min on 16 vCPUs (AMD EPYC).", "Together these used 31 vCPU-hours.", "These runs were for 3 cuts of its faces together."]}}